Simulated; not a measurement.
{"formula": "Sr2LuIrO6", "space_group": "P2_1/c", "property": "electric field gradients and quadrupole couplings", "method": {"name": "r²SCAN", "program": "dft", "known_error": "These runs use the DFT code's usual PAW data, as the ground state did."}, "notes": ["The gradients are for atoms at rest. Vzz is the tensor's principal value of largest size. A coupling is the size of eQVzz/h, for the isotope's tabulated quadrupole moment Q (Stone, IAEA, INDC(NDS)-0833, 2021). A site's number counts its element's sites in the structure's order.", "Spin–orbit coupling is left out, which can move the gradients at and beside Lu and Ir. In our tests it moved some heavy elements' by next to nothing, and Bi's in Bi₂Se₃ by over half.", "The gradients are those of the magnetic state, whose order, uneven filling of the orbitals or slight distortion can give a site a gradient or an asymmetry that the structure's symmetry forbids. Where it makes a site's atoms differ, the largest is given. An NQR line leaves out the hyperfine field of that order, which would split it.", "The gradient at Ir depends on how its open d shell is filled, which spin–orbit coupling, left out here, can change. In our tests on four salts of Fe with nearly degenerate d orbitals, the splittings were mostly 1.6 to 3 times too large.", "The remaining notes are on the crystal's structure and ground state.", "Without a U, r²SCAN can turn an insulating oxide or halide with moments into a metal.", "The magnetic orders were compared without spin–orbit coupling, which is strong on Ir, and can change which is lowest.", "r²SCAN can give a metal moments that are too large, or that the real one lacks, and can choose the wrong order."], "caution": "Some of these results are doubtful; see the notes after them.", "values": {"sites": {"Sr": {"Vzz_1e21_V_per_m2": -3.92, "asymmetry": 0.71, "isotope": "87Sr", "quadrupole_coupling_size_MHz": 28.9, "highest_NQR_line_MHz": 4.61}, "Lu": {"Vzz_1e21_V_per_m2": 1.7, "asymmetry": 0.61, "isotope": "175Lu", "quadrupole_coupling_size_MHz": 143, "highest_NQR_line_MHz": 29.5}, "Ir": {"Vzz_1e21_V_per_m2": -5.73, "asymmetry": 0.47, "Vzz_axis": "at 54° to its shortest bond (to O)", "isotope": "191Ir", "quadrupole_coupling_size_MHz": 113, "highest_NQR_line_MHz": 58.6}, "O1": {"Vzz_1e21_V_per_m2": 7.16, "asymmetry": 0.08, "isotope": "17O", "quadrupole_coupling_size_MHz": 4.44, "highest_NQR_line_MHz": 1.33}, "O2": {"Vzz_1e21_V_per_m2": 7.1, "asymmetry": 0.14, "isotope": "17O", "quadrupole_coupling_size_MHz": 4.39, "highest_NQR_line_MHz": 1.31}, "O3": {"Vzz_1e21_V_per_m2": 7.16, "asymmetry": 0.14, "isotope": "17O", "quadrupole_coupling_size_MHz": 4.43, "highest_NQR_line_MHz": 1.32}}}, "structure": {"cell": {"a": 5.744, "b": 5.744, "c": 9.919, "beta": 125.1}, "sites": [["Sr", "4e", 0.2566, 0.0278, 0.7511], ["Lu", "2a", 0, 0, 0], ["Ir", "2d", 0.5, 0, 0.5], ["O", "4e", 0.1993, 0.0107, 0.2626], ["O", "4e", 0.2641, 0.7068, 0.0327], ["O", "4e", 0.3287, 0.2301, 0.0338]], "relaxed_in": "r²SCAN", "starting_structure": "a calculated one from the Materials Project"}, "ground_state": {"method": "r²SCAN", "program": "dft", "energy_above_hull_meV_per_atom": 0, "magnetic_order": "ferromagnetic"}, "notes_on_the_results": {"notes": ["At Ir, a coarser mesh of k-points changes the gradient by 9%.", "By Löwdin's projections in the DFT code, Ir's d orbitals hold 6.75 electrons, and dxy + dx²−y² − (dxz + dyz)/2 − dz² is −0.07, with z along the axis of Vzz. These counts move charge from anions to cations, so they compare only between sites with like neighbours, and to about 0.03 electron. A positive imbalance makes Vzz more positive, but uneven p orbitals, which aren't counted, often outweigh it.", "The gradient at Ir is less sure than the known error says.", "At Sr, Lu, O1, O2 and O3, a coarser mesh of k-points may change the gradient by up to a quarter, or by 0.04 × 10²¹ V/m² where it is small.", "The remaining notes are on the crystal's structure and ground state.", "The gap depends on the magnetic order: on the k-points of the final runs in r²SCAN, an order with opposed spins at +18.1 meV per Ir has a gap of about 0.3 eV, where the given order has none.", "Spin–orbit coupling takes the ground state's density of states at the Fermi level from 0.32 to 0.24 per eV per atom.", "By the formula's charges, its Ir has four 5d electrons, and in an octahedron spin–orbit coupling usually leaves such an ion with no moment (J = 0). So the real crystal may well have no moments on Ir, and no order of them. In our tests K₂OsBr₆ and Ba₂YIrO₆ kept their moments even with the coupling, though both are really non-magnetic (Warzanowski et al., doi:10.1103/PhysRevB.108.125120, 2023; and Hammerath et al., arXiv:1707.06027, 2017)."]}, "run_times": {"this_property": ["r²SCAN single point with electric field gradients (20 atoms, 672 k-points, spin-polarised): 2.1 min on 16 vCPUs (Intel Xeon).", "r²SCAN single point with electric field gradients on a coarser k-mesh as a check (20 atoms, 350 k-points, spin-polarised): 2.1 min on 16 vCPUs (Intel Xeon).", "r²SCAN single point (20 atoms, 576 k-points, spin-polarised): 2.5 min on 16 vCPUs (AMD EPYC).", "Together these used 1.8 vCPU-hours."]}}